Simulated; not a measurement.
{"formula": "CrVO3", "space_group": "R-3", "property": "altermagnetism and spin splitting", "method": {"name": "r²SCAN+U (U = 1 eV on Cr and 1 eV on V)", "program": "dft", "known_error": "Its classing of a given order agreed with a second analysis for all 137 antiferromagnets in our tests, so it is as sure as the calculated order and structure."}, "notes": ["In the calculated order, spins are opposed in all of the Cr–V pairs at 2.73 Å and in all of the Cr–Cr pairs at 2.91 Å. The real crystal's pattern can be another.", "The remaining notes are on the crystal's structure and ground state.", "In our tests on oxides, the gap in r²SCAN with a U missed measured ones by 0.5 eV on average, and was about as often too wide as too narrow.", "r²SCAN+U can choose the wrong magnetic order, or give one to a crystal that really has none."], "values": {"is_altermagnet": false, "largest_spin_moment_within_a_sphere_μB": 2.41}, "structure": {"cell": {"a": 4.991, "c": 13.812}, "sites": [["Cr", "6c", 0, 0, 0.1531], ["V", "6c", 0, 0, 0.3504], ["O", "18f", 0.001, 0.3064, 0.7511]], "relaxed_in": "r²SCAN+U (U = 1 eV on Cr and 1 eV on V)", "starting_structure": "a calculated one from the Open Quantum Materials Database"}, "ground_state": {"method": "r²SCAN+U", "program": "dft", "energy_above_hull_meV_per_atom": 1, "magnetic_order": "antiferromagnetic"}, "notes_on_the_results": {"notes": ["It isn't an altermagnet, since a translation takes one spin's atoms to the other's, which makes the two spins' bands the same at every k-point. None of the orders that were searched is one."]}}